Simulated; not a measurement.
{"title": "The residual resistivity of Cu (fcc) with Zn on sites of Cu, 12.0 for each 100 of all its sites", "composition, at.%": {"Cu": 88.0, "Zn": 12.0}, "the perfect crystal": "Cu (fcc), Fm-3m (225)", "series": ["The residual resistivity of Cu (fcc) with Zn on sites of Cu", "The residual resistivity of Cu (fcc) with defects, about 12 for each 100 of all the crystal's sites", "The residual resistivity of metals with Zn on sites of the host, about 12 for each 100 of all the crystal's sites"], "method": "The Kubo–Greenwood formula, summed by our own script on the levels and velocities of plane-wave PAW DFT in VASP 6.6.1, in r²SCAN, PBEsol and LDA, all on structures that PBEsol relaxed at 400 eV on 2×2×2 k-points. Each method has one self-consistent run on each cell, on 8 other inequivalent k-points, at 400 eV, with a Gaussian smearing of 0.1 eV and the PBE PAW datasets Cu and Zn. The runs have no spin, and no moments were tried. A periodic cell conducts perfectly by itself, so each one's conductivity, as a mean over directions, was summed with an added scattering rate η of 0.1 to 0.5 eV (a Lorentzian's half width), and fitted to 1/(ρ + aη) + cη. The result is the cells' mean ρ, and the extrapolation is our own. The atoms are at rest, so it leaves out phonons, as well as grain boundaries, surfaces, spin–orbit coupling and localisation beyond the cell.", "structures found by": "Three supercells of different shapes each had 208 Cu sites. In each, 25 random Cu atoms were replaced by Zn. Each cell was shaken and relaxed on the learned potential PET-MAD, and PBEsol then relaxed its atoms and its cell. The disorder is frozen in, and wasn't annealed. We didn't calculate whether the crystal would hold so much, or would hold it in this form, so a real film may instead have other defects, clusters or a second phase.", "our tests": "We compared about 680 of our results with about 3 defects for each 100 sites, in PBEsol, with the dilute limit by another method and program, which they needn't match exactly. In hosts with ample carriers, about 530 defects with no spin gave a median of 0.99 times that limit, with four fifths between 0.78 and 1.22 times, and all between 0.3 and 2.5. Another 70 weak scatterers, whose limit is under 5 µΩ·cm, gave 0.8 to 2.3 times, and 34 that were run with spin 0.2 to 1.9. In semimetals and other hosts with few carriers, 46 gave 0.1 to 3.3 times. That leaves out the cases that we call unresolved and ten whose guests lay in another place, and no larger amount was compared. The functionals share these errors, so their spread is no bound on them.", "lab check": "This method narrowly passed its lab check on crystals. r²SCAN (or PBEsol, for three with moments) was off by a factor of 1.32 on average, where our limit for passing is 1.35, against the measured residual resistivities of 21 crystals with 2 to 26% of vacancies or solutes. It gave 0.6 to 1.3 times the measured value, but 3.5 times for one nitride whose perfect crystal is unstable. It put in the right order all ten pairs that differ only in amount, and whose measured values differ by over 20%. None had interstitials or exchanged atoms, and none was of NiAl, TiN, Ru, Mo, Rh or Ir.", "results": {"r²SCAN": {"the residual resistivity, in µΩ·cm": 1.9, "the same from each cell alone, µΩ·cm": [2.0, 1.9, 1.9], "the same from η of 0.2 to 0.6 eV, µΩ·cm": 2.2, "the same for the perfect crystal, which should give zero, µΩ·cm": 0.0, "states at the Fermi level, per eV and atom": 0.27, "the perfect crystal's states there": 0.29}, "PBEsol": {"the residual resistivity, in µΩ·cm": 1.9, "the same from each cell alone, µΩ·cm": [2.0, 1.9, 1.9], "the same from η of 0.2 to 0.6 eV, µΩ·cm": 2.1, "the same for the perfect crystal, which should give zero, µΩ·cm": 0.0, "states at the Fermi level, per eV and atom": 0.29, "the perfect crystal's states there": 0.31}, "LDA": {"the residual resistivity, in µΩ·cm": 1.9, "the same from each cell alone, µΩ·cm": [2.0, 1.8, 1.9], "the same from η of 0.2 to 0.6 eV, µΩ·cm": 2.1, "the same for the perfect crystal, which should give zero, µΩ·cm": 0.0, "states at the Fermi level, per eV and atom": 0.29, "the perfect crystal's states there": 0.31}}, "the methods' range, as % of their mean": 0, "the resistivity over the number of defects for each 100 of all the sites, µΩ·cm": {"r²SCAN": 0.16, "PBEsol": 0.16, "LDA": 0.16}, "each element's rough share of the states at the Fermi level within the atoms' spheres, in r²SCAN, %": {"Cu": 92, "Zn": 8}, "the relaxed cells, in PBEsol": {"density, g/cm³": 9.17, "the perfect crystal's density, g/cm³": 9.37, "swelling over the perfect crystal with as many sites, % by volume (unsure by 0.5 points or more)": 2.5, "the largest principal strain of any cell against the perfect crystal, at equal volumes, % (unsure by up to 2 points)": 0.1, "rms move of the atoms from their sites, Å": 0.02, "shortest and typical distance from an atom of the first element to the nearest of the second, Å": {"Zn–Zn": [2.56, 2.62], "Zn–Cu": [2.5, 2.52], "Cu–Cu": [2.5, 2.52]}}, "the first cell": {"vectors, Å": [[3.584, -8.973, 8.974], [3.583, -7.184, -10.774], [12.563, 5.394, 0.003]], "atoms, Å": [["Cu", 16.13, -3.59, -8.98], ["Cu", 16.13, -5.4, -7.18], ["Cu", 16.13, -7.19, -5.39], ["Cu", 14.33, -10.74, -3.59], ["Cu", 16.14, -8.95, -3.59], ["Cu", 17.94, -7.18, -3.58], ["Cu", 16.13, -10.75, -1.81], ["Cu", 10.76, -5.4, -8.97], ["Cu", 12.55, -3.59, -8.96], ["Cu", 14.34, -1.8, -8.97], ["Cu", 8.97, -8.98, -7.18], ["Cu", 10.76, -7.19, -7.17], ["Cu", 12.56, -5.39, -7.17], ["Cu", 14.35, -3.59, -7.18], ["Cu", 8.98, -10.77, -5.39], ["Cu", 10.76, -8.97, -5.4], ["Cu", 12.55, -7.18, -5.39], ["Cu", 14.34, -5.39, -5.38], ["Cu", 16.12, -3.6, -5.38], ["Cu", 8.98, -12.56, -3.59], ["Cu", 10.76, -10.76, -3.6], ["Cu", 12.54, -8.97, -3.6], ["Cu", 14.34, -7.19, -3.6], ["Cu", 16.13, -5.39, -3.59], ["Cu", 8.96, -14.35, -1.8], ["Cu", 10.77, -12.56, -1.8], ["Cu", 12.54, -10.75, -1.8], ["Cu", 14.34, -8.94, -1.81], ["Cu", 16.14, -7.17, -1.79], ["Cu", 16.15, -8.95, 0.0], ["Cu", 17.94, -7.15, 0.01], ["Cu", 5.37, -7.18, -8.99], ["Cu", 8.97, -3.59, -8.98], ["Cu", 7.19, -7.2, -7.18], ["Cu", 8.97, -5.4, -7.17], ["Cu", 12.57, -1.79, -7.18], ["Cu", 14.35, 0.01, -7.19], ["Cu", 7.19, -8.99, -5.38], ["Cu", 8.97, -7.19, -5.39], ["Cu", 10.77, -5.41, -5.37], ["Cu", 12.58, -3.59, -5.38], ["Cu", 14.35, -1.79, -5.39], ["Cu", 7.19, -10.78, -3.59], ["Cu", 8.99, -8.97, -3.6], ["Cu", 10.76, -7.19, -3.59], ["Cu", 12.55, -5.39, -3.6], ["Cu", 14.34, -3.59, -3.59], ["Cu", 7.18, -12.54, -1.8], ["Cu", 8.99, -10.75, -1.8], ["Cu", 10.76, -8.96, -1.79], ["Cu", 12.54, -7.19, -1.8], ["Cu", 16.14, -3.59, -1.8], ["Cu", 7.17, -14.36, 0.01], ["Cu", 10.77, -10.75, 0.01], ["Cu", 12.54, -8.95, 0.01], ["Cu", 14.35, -7.18, 0.01], ["Cu", 16.15, -5.37, 0.01], ["Cu", 12.54, -10.76, 1.8], ["Cu", 14.36, -8.95, 1.81], ["Cu", 16.14, -7.17, 1.78], ["Cu", 3.56, -7.18, -7.19], ["Cu", 5.38, -5.39, -7.18], ["Cu", 7.18, -3.58, -7.17], ["Cu", 7.19, -5.38, -5.4], ["Cu", 8.97, -3.59, -5.37], ["Cu", 10.78, -1.79, -5.38], ["Cu", 12.57, 0.0, -5.39], ["Cu", 5.36, -8.98, -3.58], ["Cu", 7.19, -7.18, -3.6], ["Cu", 8.97, -5.4, -3.61], ["Cu", 10.79, -3.59, -3.61], ["Cu", 12.56, -1.79, -3.6], ["Cu", 14.34, 0.0, -3.58], ["Cu", 5.37, -10.78, -1.8], ["Cu", 8.99, -7.17, -1.79], ["Cu", 10.79, -5.4, -1.8], ["Cu", 12.54, -3.58, -1.79], ["Cu", 14.32, -1.8, -1.79], ["Cu", 7.16, -10.76, 0.01], ["Cu", 8.98, -8.97, 0.0], ["Cu", 10.76, -7.17, 0.01], ["Cu", 12.54, -5.39, 0.02], ["Cu", 14.33, -3.58, 0.02], ["Cu", 7.17, -12.56, 1.79], ["Cu", 8.97, -10.76, 1.8], ["Cu", 10.75, -8.97, 1.79], ["Cu", 12.56, -7.16, 1.79], ["Cu", 14.35, -5.37, 1.79], ["Cu", 16.14, -3.58, 1.8], ["Cu", 14.37, -7.16, 3.58], ["Cu", 16.14, -5.37, 3.57], ["Cu", 3.57, -5.4, -5.4], ["Cu", 5.37, -3.59, -5.4], ["Cu", 7.16, -1.8, -5.38], ["Cu", 3.56, -7.19, -3.58], ["Cu", 7.17, -3.59, -3.6], ["Cu", 8.99, -1.8, -3.6], ["Cu", 10.81, 0.01, -3.6], ["Cu", 12.57, 1.8, -3.59], ["Cu", 5.37, -7.18, -1.79], ["Cu", 7.18, -5.4, -1.79], ["Cu", 10.79, -1.79, -1.8], ["Cu", 12.57, 0.01, -1.79], ["Cu", 5.37, -8.98, 0.0], ["Cu", 7.18, -7.17, 0.01], ["Cu", 8.98, -5.39, 0.02], ["Cu", 10.78, -3.59, 0.02], ["Cu", 12.56, -1.79, 0.01], ["Cu", 14.33, 0.0, 0.01], ["Cu", 5.38, -10.75, 1.78], ["Cu", 7.17, -8.97, 1.78], ["Cu", 8.96, -7.18, 1.79], ["Cu", 10.76, -5.38, 1.81], ["Cu", 12.56, -3.58, 1.8], ["Cu", 14.34, -1.78, 1.81], ["Cu", 7.17, -10.76, 3.57], ["Cu", 8.95, -8.97, 3.57], ["Cu", 10.75, -7.17, 3.57], ["Cu", 12.57, -5.37, 3.57], ["Cu", 14.36, -3.57, 3.57], ["Cu", 12.57, -7.15, 5.36], ["Cu", 14.37, -5.38, 5.37], ["Cu", 3.57, -3.59, -3.6], ["Cu", 5.35, -1.79, -3.61], ["Cu", 7.16, 0.0, -3.61], ["Cu", 3.55, -5.39, -1.79], ["Cu", 10.8, 1.82, -1.81], ["Cu", 12.59, 3.6, -1.79], ["Cu", 5.38, -5.39, 0.01], ["Cu", 7.19, -3.58, 0.01], ["Cu", 10.79, 0.02, 0.01], ["Cu", 12.57, 1.8, 0.01], ["Cu", 5.38, -7.18, 1.79], ["Cu", 7.17, -5.38, 1.79], ["Cu", 8.97, -3.6, 1.81], ["Cu", 10.79, -1.78, 1.82], ["Cu", 12.56, 0.01, 1.81], ["Cu", 5.39, -8.97, 3.57], ["Cu", 7.16, -7.18, 3.57], ["Cu", 8.95, -5.38, 3.58], ["Cu", 10.76, -3.57, 3.58], ["Cu", 12.57, -1.77, 3.59], ["Cu", 14.36, 0.01, 3.59], ["Cu", 5.38, -10.77, 5.38], ["Cu", 7.14, -8.99, 5.38], ["Cu", 14.38, -1.74, 5.38], ["Cu", 10.75, -7.19, 7.16], ["Cu", 12.57, -5.38, 7.17], ["Cu", 14.37, -3.57, 7.18], ["Cu", 1.79, -3.59, -1.79], ["Cu", 3.56, -1.79, -1.79], ["Cu", 5.34, 0.0, -1.78], ["Cu", 3.56, -3.6, 0.02], ["Cu", 5.38, -1.79, 0.02], ["Cu", 7.17, 0.0, 0.01], ["Cu", 8.98, 1.79, 0.02], ["Cu", 3.59, -5.38, 1.8], ["Cu", 5.39, -3.59, 1.79], ["Cu", 7.17, -1.8, 1.81], ["Cu", 8.97, 0.02, 1.82], ["Cu", 10.77, 1.79, 1.81], ["Cu", 3.6, -7.16, 3.57], ["Cu", 5.39, -5.38, 3.58], ["Cu", 7.17, -3.58, 3.58], ["Cu", 8.96, -1.79, 3.59], ["Cu", 10.76, 0.0, 3.6], ["Cu", 5.4, -7.17, 5.38], ["Cu", 7.16, -5.37, 5.38], ["Cu", 8.95, -3.57, 5.38], ["Cu", 10.74, -1.78, 5.38], ["Cu", 5.38, -8.97, 7.19], ["Cu", 7.15, -7.18, 7.19], ["Cu", 8.94, -5.37, 7.17], ["Cu", 1.79, -1.8, 0.01], ["Cu", 3.58, -0.02, 0.0], ["Cu", 5.37, 1.78, -0.01], ["Cu", 1.78, -3.61, 1.79], ["Cu", 3.6, -1.8, 1.79], ["Cu", 5.4, -0.01, 1.81], ["Cu", 3.61, -3.6, 3.58], ["Cu", 3.62, -5.39, 5.38], ["Cu", 3.61, -7.16, 7.18], ["Cu", 0.02, 0.0, 0.01], ["Zn", 14.33, -12.59, -1.83], ["Zn", 17.95, -8.96, -1.79], ["Zn", 14.35, -10.71, 0.0], ["Zn", 7.2, -5.42, -8.97], ["Zn", 5.37, -9.0, -7.24], ["Zn", 10.76, -3.61, -7.14], ["Zn", 5.38, -10.81, -5.37], ["Zn", 14.33, -5.38, -1.79], ["Zn", 8.95, -12.53, 0.0], ["Zn", 5.37, -7.2, -5.39], ["Zn", 7.18, -8.97, -1.8], ["Zn", 12.56, -8.96, 3.58], ["Zn", 5.37, -5.38, -3.59], ["Zn", 9.01, -3.64, -1.82], ["Zn", 16.16, -3.57, 5.38], ["Zn", 17.93, -7.16, 3.58], ["Zn", 5.34, -3.59, -1.75], ["Zn", 7.14, -1.76, -1.82], ["Zn", 9.01, 0.06, -1.82], ["Zn", 3.57, -7.18, 0.0], ["Zn", 9.01, -1.78, 0.07], ["Zn", 8.92, -7.21, 5.38], ["Zn", 10.75, -5.37, 5.37], ["Zn", 12.59, -3.54, 5.39], ["Zn", 10.77, 3.6, 0.0]]}, "run_times": ["relaxations with the learned potential PET-MAD, and not DFT, 4 runs (208 atoms): 15 to 42 s each on 4 vCPUs (AMD EPYC, Intel Xeon).", "PBEsol relaxation, in VASP, 4 runs (208 atoms): 903 to 1,051 s each on 32 vCPUs (AMD EPYC, Intel Xeon).", "r²SCAN single point with optical matrix elements, in VASP, 6 runs (208 atoms): 2,275 to 6,576 s each on 32 vCPUs (AMD EPYC, Intel Xeon).", "PBEsol single point with optical matrix elements, in VASP, 6 runs (208 atoms): 2,152 to 3,401 s each on 32 vCPUs (AMD EPYC, Intel Xeon).", "LDA single point with optical matrix elements, in VASP, 6 runs (208 atoms): 2,284 to 4,809 s each on 32 vCPUs (AMD EPYC, Intel Xeon)."]}